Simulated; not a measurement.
{"formula": "RhAu4Zn5", "space_group": "P4/mmm", "property": "plasma frequency and Fermi velocity", "method": {"name": "r²SCAN", "program": "The DFT code and BoltzTraP2 26.3.1", "known_error": "In our tests on 28 metals, its plasma frequencies missed the measured ones by 13% in the median and were mostly too high, most of all in the magnets Fe and FeSn, at 1.7 and 2.6 times the measured."}, "notes": ["BoltzTraP2 interpolated the bands from 2189 irreducible k-points. The sums over the Fermi surface are at 300 K, without spin–orbit coupling. The plasma frequency is Drude's, unscreened. All electrons are taken to have one mean free path λ, which isn't calculated. Correlations that make electrons heavier are left out."], "structure": {"cell": {"a": 3.062, "c": 16.144}, "sites": [["Rh", "1a", 0, 0, 0], ["Au", "2g", 0, 0, 0.1905], ["Au", "2g", 0, 0, 0.3975], ["Zn", "1d", 0.5, 0.5, 0.5], ["Zn", "2h", 0.5, 0.5, 0.0875], ["Zn", "2h", 0.5, 0.5, 0.2939]], "relaxed_in": "r²SCAN", "starting_structure": "a calculated one from the Alexandria database"}, "values": {"plasma_frequency_eV": 7.04, "rms_fermi_velocity_1e5_m_per_s": 10.9, "resistivity_times_mean_free_path_1e-16_ohm_m2": 11.1, "lowest_plasma_frequency_eV": 6.22, "highest_plasma_frequency_eV": 7.42, "resistivity_times_mean_free_path_along_best_axis_1e-16_ohm_m2": 10.0, "resistivity_times_mean_free_path_along_worst_axis_1e-16_ohm_m2": 14.3}, "ground_state": {"method": "r²SCAN", "program": "dft", "energy_above_hull_meV_per_atom": 21, "magnetic_order": "none"}, "notes_on_the_results": {"notes": ["The plasma frequency is 7.42 eV in the ab plane and 6.22 along c, with a root mean square of 7.04. On their own k-mesh, these sums have 0.24 states per eV and atom at the Fermi level.", "The resistivity times λ is 10.0 × 10⁻¹⁶ Ω m² in the ab plane and 14.3 along c, with a harmonic mean of 11.1."]}, "run_times": {"this_property": ["r²SCAN single point with band energies (10 atoms, 324 k-points, bands at 63 k-points): 20 s on 4 vCPUs (AMD EPYC).", "r²SCAN single point with band energies, 9 runs (10 atoms, 324 k-points): from 11 s (bands at 144 k-points) to 23 s (bands at 891 k-points) on 16 vCPUs (AMD EPYC), summing to 2.5 min.", "BoltzTraP2, band interpolation and Boltzmann transport, 5 runs (10 atoms, 9 bands): from 14 s (63 irreducible k-points) to 53 s (2,189 irreducible k-points) on 4 vCPUs (AMD EPYC), summing to 2.1 min.", "Together these used 50 vCPU-minutes."]}}